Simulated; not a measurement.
{"formula": "ZrZn2Al5", "space_group": "I4/mmm", "property": "relaxed structure and formation energy", "method": {"name": "r²SCAN", "program": "dft", "known_error": "On alloys and other crystals with few anions or none in our tests, it missed measured formation enthalpies by 0.05 eV per atom and volumes by 1.5% on average. Its competing phases and elements may have used any of our builds. Put on one zero, their energies agreed within 0.13 meV per atom in nine of ten, but about one magnetic run in fifty ended in another state."}, "notes": ["A learned potential took the relaxation's first steps, and DFT finished it. No distortion of lower symmetry was looked for, except any that an order of spins or orbitals brings, so the crystal may be unstable against one.", "The hull is built from a list of measured and predicted phases of these elements, in the same method. Most of those were relaxed by a learned potential and then loosely by DFT, which in a few left the potential's cell as it was.", "In our tests the cohesive energies of 22 transition metals missed by 0.4 eV per atom on average, and a compound carries its elements' errors in proportion.", "The states at the Fermi level are averaged over about 0.1 eV.", "A label such as Al1 counts that element's sites, in the structure's order.", "The formation energy is relative to ω-Zr (lower in r²SCAN than its usual form), hcp Zn and fcc Al.", "Our list of phases has no other structure of this formula, so none was compared."], "structure": {"cell": {"a": 3.939, "c": 16.879}, "sites": [["Zr", "2a", 0, 0, 0], ["Zn", "4e", 0, 0, 0.2567], ["Al", "2b", 0, 0, 0.5], ["Al", "8g", 0, 0.5, 0.1298]], "relaxed_in": "r²SCAN", "before_relaxation": {"source": "a calculated one from the Alexandria database", "space_group": "I4/mmm", "cell": {"a": 3.965, "c": 17.127}, "sites": [["Zr", "2a", 0, 0, 0], ["Zn", "4e", 0, 0, 0.2578], ["Al", "2b", 0, 0, 0.5], ["Al", "8g", 0, 0.5, 0.1283]]}}, "values": {"formation_energy_eV_per_atom": -0.168, "energy_above_hull_meV_per_atom": 95, "cohesive_energy_eV_per_atom": 3.49, "band_gap_eV": 0.0, "states_at_fermi_level_per_eV_per_atom": 0.41, "unenhanced_sommerfeld_coefficient_mJ_per_K2_per_mol_of_atoms": 0.98, "density_g_per_cm3": 4.52, "volume_Å3_per_atom": 16.37, "magnetic_order": "none", "dimensions_of_bonding": 3, "is_polar": false, "nearest_neighbours_Å": {"Zn–Al": 2.75, "Zr–Al": 2.79}, "neighbours": {"Zr": "12 Al (4 at 2.79 and 8 at 2.95 Å) [cuboctahedron]", "Zn": "8 Al (4 at 2.75 and 4 at 2.91 Å) and 4 Zn at 2.79 Å [cuboctahedron]", "Al1": "4 Zr at 2.79 Å and 8 Al at 2.95 Å [cuboctahedron]", "Al2": "4 Zn (2 at 2.75 and 2 at 2.91 Å), 6 Al (4 at 2.79 and 2 at 2.95 Å) and 2 Zr at 2.95 Å [cuboctahedron]"}, "shortest_distances_of_other_pairs_Å": {"Zr–Zr": 3.94}, "lowest_mixture_of_other_formulas": [{"formula": "ZrAl3", "space_group": "I4/mmm", "share_of_atoms": 0.5, "formation_energy_eV_per_atom": -0.525, "structure_is_from": "the Materials Project"}, {"formula": "Al", "share_of_atoms": 0.25}, {"formula": "Zn", "share_of_atoms": 0.25}], "energy_above_that_mixture_meV_per_atom": 95}, "notes_on_the_results": {"notes": ["No lower state came from starting with parallel or opposed spins."]}, "run_times": {"relaxation_and_ground_state": ["The learned potential PET-MAD, first guess at the structure, which DFT may not use (8 atoms): 11 s on 4 vCPUs (AMD EPYC).", "r²SCAN single point, 9 runs (8 atoms): from 7 s (243 k-points, light settings) to 14 s (675 k-points) on 4 vCPUs (Intel Xeon), summing to 92 s.", "r²SCAN single point, 3 runs (16 atoms, spin-polarised, light settings): from 7 s (200 k-points) to 17 s (288 k-points) on 16 vCPUs (Intel Xeon), summing to 32 s.", "r²SCAN relaxation (8 atoms, 400 k-points, 5 steps): 20 s on 4 vCPUs (Intel Xeon).", "r²SCAN relaxation (8 atoms, 675 k-points, 5 steps): 14 s on 16 vCPUs (Intel Xeon).", "r²SCAN single point with band energies (8 atoms, 400 k-points, bands at 157 k-points): 21 s on 4 vCPUs (Intel Xeon).", "Together these used 22 vCPU-minutes."]}}